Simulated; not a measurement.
{"material": "amorphous SiO₂/largely crystalline HfO₂ with an oxide layer of 50% Ta and 50% Tl", "family": "dipole layers between amorphous silica and largely crystalline hafnia", "design": {"dopant": "Tl", "codopant": "Ta", "share": 50}, "added_cations_1e14_per_cm2": {"Ta": 3.63, "Tl": 3.63}, "method": "Learned potentials made this structure. NEP89 quenched the two films, and PET-MAD relaxed them, and then, with every mass set to 25 u, melted the middle of the stack at 5000 K, held it at 3200 K for 4.5 ps, cooled it to 1400 K in 9 ps and then to 100 K, and relaxed it. r²SCAN at 500 eV (PAW, Γ point, dipole correction) then relaxed it for up to 12 steps, towards 0.12 eV/Å. Atoms tagged 0 stayed where the potentials put them, and those tagged 2 moved as one body. The undoped stacks' and crystalline oxides' values were calculated beforehand in the DFT code, with the same PAW files. A threshold shift is the vacuum step of a blank, which is the same stack with a layer of HfO₂, less this stack's.", "check_against_measurements": "This method missed its check: for six elements, differences between mean shifts were 0.32 V off, where 0.25 was allowed and predicting no change gives 0.44. That supports a large change's direction, and not its size. The other quantities are unchecked. No measured shift was compared for Tl.", "limits": "There is no silicon channel, gate metal or fixed charge, and the layer was put at the interface by hand. The potentials have no explicit long-range electrostatics. PET-MAD's energies favour large dipoles more than r²SCAN's do, so it probably exaggerates differences between layers. The slab's free faces can set its gap. The melt's height is fixed by an assumed volume for each oxide, which the added thickness mostly repeats.", "note": "This is one small glass. Its step scatters from glass to glass by 0.6 to 1.2 V, depending on the layer, so only the mean of many is a prediction. A state's shares are as the DFT code divides it among the atoms, and another division would give other shares.", "zero_of_the_shifts": "The blank only adds HfO₂ to HfO₂, which should shift nothing, yet its vacuum step lies 0.26 ± 0.05 V from that of the stack with no layer, for an unknown cause. So the zero of these shifts is unsure by about that much, and those from the blank were mostly more negative than the measured ones.", "threshold_shift_of_all_cells_V": {"mean": -0.627, "standard_error": 0.073, "cells": 128, "mean_from_the_stack_with_no_layer": -0.362}, "r2SCAN": {"vacuum_step_hafnia_less_silica_eV": -1.209, "slab_gap_eV": 3.444, "highest_filled_state_shares": {"Si": 0.04, "O": 0.7, "Hf": 0.0, "Tl": 0.26, "Ta": 0.0}, "lowest_empty_state_shares": {"Si": 0.0, "O": 0.37, "Hf": 0.14, "Tl": 0.01, "Ta": 0.47}, "threshold_shift_V": -0.039, "largest_force_left_eV_per_angstrom": 0.098, "dopants": {"Ta": {"effective_coordination_number": 5.44, "oxygen_bond_angstrom": 1.971, "share_of_its_oxygens_on_Si": 0.11, "share_of_its_oxygens_on_Hf": 0.74}, "Tl": {"effective_coordination_number": 3.64, "oxygen_bond_angstrom": 2.695, "share_of_its_oxygens_on_Si": 0.53, "share_of_its_oxygens_on_Hf": 0.4}}, "Si_O_Si_bridges": 45, "oxygens_on_one_Si": 6, "O_O_bonds": 0}, "structure_from_the_learned_potentials": {"cell_angstrom": [10.5, 10.5, 29.0], "elements": "Si O O O O O O Si O Si O O Si O Si Si O O O O O O O Si O Si Si Si O Si O O Si O Si O O O Si Si O O O O O O Si Si O O O O O O Si Si O O O O O Si Si O O O O Si O Si O Si Hf O O Hf O O Hf Hf Hf O O Hf O O Hf O O O O O O Hf Hf O O Hf O O O O O O O O Hf O O Hf O O Hf Hf O O Hf O O O O O O Hf O Hf O O O Hf O O O Hf Hf Hf Hf O O O O O Hf Hf O O O O O Tl Ta O O Ta Tl Ta O O O O Tl Tl Ta O", "tags": "11101010101011101001100101010110001111101001011000011100110100110100000121111222111222112121221211121112111222122122121122212111121221212121222211111111111111111111", "positions_angstrom": [[6.791, 3.655, 11.45], [2.379, 10.226, 11.17], [0.57, 7.339, 16.063], [4.388, 4.452, 5.917], [2.19, 7.665, 11.793], [7.135, 4.186, 5.85], [0.892, 4.748, 15.828], [8.097, 5.47, 6.226], [6.628, 2.3, 12.354], [2.338, 1.19, 5.662], [6.466, 1.322, 9.623], [5.652, 2.505, 7.295], [5.5, 7.148, 9.435], [6.966, 6.437, 9.747], [9.344, 5.197, 12.318], [0.326, 8.301, 8.287], [7.988, 8.909, 10.998], [5.387, 7.601, 7.895], [7.51, 8.94, 6.828], [6.246, 10.25, 12.143], [4.156, 6.132, 12.371], [2.685, 3.723, 7.63], [7.8, 0.941, 7.419], [1.255, 3.534, 10.865], [9.202, 10.196, 5.273], [5.549, 1.079, 12.696], [0.176, 9.542, 5.604], [3.166, 7.259, 13.019], [9.549, 5.746, 5.525], [2.889, 1.247, 11.063], [9.364, 6.584, 11.466], [5.148, 8.707, 5.633], [6.307, 1.23, 8.066], [0.181, 9.492, 7.218], [1.578, 8.869, 10.921], [5.282, 4.202, 11.228], [9.507, 8.045, 9.176], [4.25, 6.163, 9.755], [7.349, 5.069, 8.947], [5.132, 10.328, 5.889], [7.823, 4.568, 12.352], [1.743, 5.409, 5.689], [5.978, 4.854, 8.131], [2.558, 4.531, 10.914], [0.517, 6.892, 7.496], [3.212, 1.671, 9.512], [4.023, 5.213, 11.037], [0.481, 6.482, 5.922], [0.49, 7.967, 5.137], [2.345, 2.781, 5.204], [3.814, 0.568, 5.344], [5.437, 8.353, 10.516], [1.556, 8.564, 9.319], [10.448, 4.208, 11.579], [2.765, 4.144, 6.059], [6.256, 7.944, 6.564], [7.589, 3.839, 9.995], [6.73, 7.742, 12.901], [8.501, 5.274, 7.801], [4.192, 1.476, 11.937], [6.557, 0.323, 5.227], [7.849, 10.387, 6.157], [6.505, 8.733, 11.681], [0.019, 8.962, 11.398], [1.267, 0.123, 5.032], [1.023, 2.964, 9.334], [5.297, 0.058, 7.515], [2.272, 2.344, 8.375], [1.971, 1.234, 7.245], [5.749, 4.013, 6.741], [7.004, 6.656, 5.946], [9.311, 8.044, 10.779], [10.049, 2.29, 23.533], [10.073, 0.209, 16.292], [7.303, 4.1, 20.24], [0.522, 5.846, 19.766], [1.946, 0.539, 20.317], [3.651, 4.038, 23.959], [2.209, 7.537, 22.438], [4.8, 5.787, 23.525], [3.257, 4.141, 18.542], [3.352, 7.56, 16.624], [4.166, 5.794, 19.508], [10.047, 5.789, 23.541], [6.049, 5.788, 21.941], [6.091, 0.536, 23.907], [0.735, 2.287, 19.758], [5.02, 3.462, 18.959], [8.9, 7.54, 23.968], [3.504, 4.641, 16.56], [8.903, 0.546, 23.967], [4.144, 0.147, 16.986], [8.9, 4.037, 23.963], [4.798, 9.284, 23.531], [0.461, 9.098, 19.867], [0.799, 9.282, 21.956], [7.036, 7.593, 20.355], [8.989, 0.55, 18.055], [9.895, 4.045, 19.939], [0.842, 4.04, 23.906], [7.33, 5.554, 18.146], [2.108, 9.807, 15.47], [10.063, 2.44, 18.042], [3.327, 9.286, 22.144], [9.941, 7.428, 20.111], [4.094, 9.121, 19.579], [3.417, 7.488, 18.666], [8.578, 2.29, 22.144], [0.843, 0.539, 23.906], [7.464, 7.539, 22.434], [2.343, 2.25, 18.369], [3.651, 7.537, 23.958], [10.05, 9.288, 23.543], [6.164, 5.857, 19.747], [8.577, 9.291, 22.157], [3.323, 5.787, 22.142], [4.329, 9.694, 15.261], [0.806, 2.288, 21.95], [1.955, 5.927, 18.179], [5.144, 0.727, 14.23], [0.797, 5.792, 21.954], [3.33, 2.286, 22.149], [6.092, 4.044, 23.906], [6.322, 2.253, 19.834], [3.652, 0.535, 23.962], [7.076, 7.879, 17.158], [5.995, 8.618, 15.751], [4.966, 0.822, 19.696], [8.629, 4.103, 16.339], [7.465, 0.54, 22.439], [1.978, 7.534, 20.247], [8.576, 5.79, 22.153], [6.091, 7.534, 23.902], [3.318, 0.396, 18.723], [7.462, 4.04, 22.434], [6.098, 9.398, 19.818], [4.798, 2.287, 23.538], [7.298, 9.66, 18.081], [6.052, 2.294, 21.955], [9.909, 5.521, 17.935], [0.841, 7.539, 23.916], [6.052, 9.283, 21.949], [2.213, 4.037, 22.433], [2.214, 0.536, 22.435], [10.025, 0.524, 19.751], [1.862, 9.28, 18.196], [7.627, 2.257, 18.276], [1.706, 2.196, 11.687], [9.864, 9.084, 18.095], [8.406, 9.038, 14.101], [9.649, 5.578, 15.852], [2.448, 6.378, 14.187], [9.63, 5.474, 13.89], [2.334, 6.02, 16.039], [8.718, 1.052, 10.169], [8.661, 4.039, 18.384], [1.965, 4.056, 20.215], [8.413, 7.064, 15.904], [3.91, 8.494, 13.668], [5.555, 7.51, 18.38], [6.071, 5.925, 14.271], [1.365, 2.152, 15.497], [0.748, 9.189, 16.564], [7.345, 0.475, 20.354]]}, "structure_after_r2SCAN": {"cell_angstrom": [10.5, 10.5, 29.0], "elements": "Si O O O O O O Si O Si O O Si O Si Si O O O O O O O Si O Si Si Si O Si O O Si O Si O O O Si Si O O O O O O Si Si O O O O O O Si Si O O O O O Si Si O O O O Si O Si O Si Hf O O Hf O O Hf Hf Hf O O Hf O O Hf O O O O O O Hf Hf O O Hf O O O O O O O O Hf O O Hf O O Hf Hf O O Hf O O O O O O Hf O Hf O O O Hf O O O Hf Hf Hf Hf O O O O O Hf Hf O O O O O Tl Ta O O Ta Tl Ta O O O O Tl Tl Ta O", "tags": "11101010101011101001100101010110001111101001011000011100110100110100000121111222111222112121221211121112111222122122121122212111121221212121222211111111111111111111", "positions_angstrom": [[6.889, 3.764, 11.49], [2.398, 10.296, 11.142], [0.774, 7.787, 16.022], [4.388, 4.452, 5.917], [2.302, 7.759, 11.733], [7.135, 4.186, 5.85], [1.105, 5.185, 15.864], [8.097, 5.47, 6.226], [6.739, 2.368, 12.306], [2.338, 1.19, 5.662], [6.481, 1.351, 9.616], [5.652, 2.505, 7.295], [5.524, 7.195, 9.443], [6.985, 6.474, 9.725], [9.452, 5.303, 12.318], [0.326, 8.301, 8.287], [8.028, 8.983, 10.962], [5.387, 7.601, 7.895], [7.51, 8.94, 6.828], [6.31, 10.334, 12.101], [4.259, 6.262, 12.394], [2.685, 3.723, 7.63], [7.8, 0.941, 7.419], [1.338, 3.598, 10.884], [9.202, 10.196, 5.273], [5.636, 1.181, 12.637], [0.176, 9.542, 5.604], [3.318, 7.474, 12.956], [9.549, 5.746, 5.525], [2.944, 1.299, 11.05], [9.397, 6.63, 11.396], [5.148, 8.707, 5.633], [6.307, 1.23, 8.066], [0.181, 9.492, 7.218], [1.614, 8.932, 10.885], [5.379, 4.315, 11.307], [9.507, 8.084, 9.163], [4.29, 6.205, 9.782], [7.35, 5.097, 8.942], [5.132, 10.328, 5.889], [7.951, 4.634, 12.399], [1.743, 5.409, 5.689], [5.978, 4.854, 8.131], [2.651, 4.579, 10.967], [0.517, 6.892, 7.496], [3.245, 1.699, 9.492], [4.099, 5.296, 11.096], [0.481, 6.482, 5.922], [0.49, 7.967, 5.137], [2.345, 2.781, 5.204], [3.814, 0.568, 5.344], [5.48, 8.409, 10.512], [1.569, 8.592, 9.294], [10.548, 4.292, 11.607], [2.765, 4.144, 6.059], [6.256, 7.944, 6.564], [7.639, 3.909, 10.018], [6.827, 7.855, 12.905], [8.501, 5.274, 7.801], [4.267, 1.539, 11.886], [6.557, 0.323, 5.227], [7.849, 10.387, 6.157], [6.557, 8.807, 11.666], [0.064, 8.999, 11.387], [1.267, 0.123, 5.032], [1.065, 3.006, 9.364], [5.297, 0.058, 7.515], [2.272, 2.344, 8.375], [1.971, 1.234, 7.245], [5.749, 4.013, 6.741], [7.004, 6.656, 5.946], [9.343, 8.107, 10.765], [10.334, 2.817, 23.461], [10.238, 0.664, 16.235], [7.633, 4.632, 20.158], [0.786, 6.363, 19.715], [2.233, 1.056, 20.237], [3.936, 4.566, 23.888], [2.493, 8.064, 22.366], [5.084, 6.314, 23.454], [3.541, 4.681, 18.528], [3.58, 8.056, 16.516], [4.386, 6.381, 19.454], [10.332, 6.316, 23.47], [6.334, 6.315, 21.869], [6.376, 1.064, 23.835], [1.011, 2.799, 19.68], [5.322, 4.123, 19.052], [9.184, 8.067, 23.896], [3.773, 5.127, 16.54], [9.187, 1.073, 23.896], [4.294, 0.468, 16.874], [9.185, 4.565, 23.891], [5.082, 9.812, 23.46], [0.727, 9.62, 19.813], [1.083, 9.809, 21.884], [7.298, 8.107, 20.278], [9.212, 1.054, 18.028], [10.188, 4.546, 19.897], [1.127, 4.568, 23.834], [7.555, 6.097, 18.082], [2.244, 10.219, 15.362], [10.324, 2.934, 17.996], [3.611, 9.813, 22.072], [10.22, 7.942, 20.079], [4.343, 9.675, 19.538], [3.665, 8.062, 18.586], [8.863, 2.817, 22.072], [1.127, 1.066, 23.834], [7.749, 8.066, 22.363], [2.64, 2.787, 18.306], [3.935, 8.064, 23.887], [10.334, 9.816, 23.471], [6.384, 6.36, 19.684], [8.862, 9.818, 22.085], [3.608, 6.315, 22.071], [4.44, 9.896, 15.217], [1.09, 2.815, 21.879], [2.206, 6.448, 18.129], [5.281, 0.911, 14.187], [1.082, 6.319, 21.882], [3.614, 2.813, 22.078], [6.376, 4.571, 23.835], [6.602, 2.777, 19.775], [3.936, 1.062, 23.891], [7.333, 8.323, 17.113], [6.201, 8.936, 15.69], [5.288, 1.371, 19.416], [8.846, 4.581, 16.334], [7.75, 1.067, 22.368], [2.25, 8.07, 20.178], [8.861, 6.317, 22.081], [6.375, 8.061, 23.83], [3.568, 0.912, 18.606], [7.747, 4.568, 22.362], [6.358, 9.907, 19.725], [5.082, 2.814, 23.467], [7.535, 10.155, 17.98], [6.336, 2.821, 21.884], [10.134, 6.036, 17.903], [1.126, 8.067, 23.844], [6.336, 9.81, 21.877], [2.498, 4.564, 22.362], [2.499, 1.063, 22.364], [10.298, 1.043, 19.703], [2.083, 9.777, 18.113], [7.878, 2.781, 18.22], [1.782, 2.257, 11.699], [10.083, 9.584, 18.079], [8.35, 9.533, 14.026], [9.864, 6.023, 15.784], [2.588, 6.7, 14.181], [9.796, 5.709, 13.852], [2.54, 6.452, 16.039], [8.743, 1.076, 10.115], [8.914, 4.566, 18.369], [2.244, 4.585, 20.163], [8.647, 7.512, 15.824], [4.055, 8.751, 13.54], [5.788, 8.054, 18.339], [6.245, 6.087, 14.356], [1.478, 2.578, 15.401], [0.917, 9.642, 16.509], [7.62, 0.988, 20.27]]}, "run_times": ["melt and quench of 2 cells with the learned potential PET-MAD, 64 runs (164 atoms): 2,117 to 5,622 s each on 4 vCPUs (AMD EPYC, Intel Xeon).", "r²SCAN relaxation, 128 runs (164 atoms): 115 to 777 s each on 16 vCPUs (AMD EPYC, Intel Xeon).", "HSE06 single point, 4 runs (164 atoms): 643 to 810 s each on 16 vCPUs (AMD EPYC)."]}